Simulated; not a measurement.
{"formula": "Bi3TiO7", "space_group": "C222_1", "property": "orbital make-up of the electronic states", "method": {"name": "r²SCAN, with Löwdin's projections of the states", "program": "our DFT code", "known_error": "In our tests on 61 crystals, our DFT code and VASP agreed within 0.05 eV on a centre and 1 point on a share nine times in ten, but another choice of orbitals often changes a share by 10 to 60% of itself, and typically moves a centre by 0.1 eV, or by 0.3 for an early metal's d and 0.7 for a metal's p."}, "notes": ["Our DFT code projects the states on free atoms' orbitals, made orthogonal by Löwdin's method, and our own script averages over energy, so counts and shares are approximate.", "A shell's centre is the mean energy of the middle 80% of its filled states, over all its element's atoms, and its marks are the means around their 10% and 90% points. Its count includes its share of the bonds, so a formally empty shell has one too.", "What a shell has below the lowest energy that is counted, as in the 2s bands of N, O and F, is left out, so its count can be short.", "Energies are from the Fermi level, and states are counted down to −12 eV, or −17 for Bi 6s. A shell may have gaps between its marks, so its centre is a mean and needn't be a level. Weight in a distant band can pull a mark far out, and the centre too.", "Densities of states are of both spins, and are converged to about 5%, except beside narrow peaks and in dips. Those at the Fermi level are averaged over about 0.1 eV, so beside a steep edge they take in its tail.", "The rest of the states lies in shells that aren't named, such as most elements' outer s, or in no orbital, as between the atoms. Most metals' empty p shells aren't projected on, so their neighbours' counts and shares take in part of that weight.", "These states are calculated without spin–orbit coupling, which would split Bi 6p.", "The remaining notes are on the crystal's structure and ground state.", "Without a U, r²SCAN can turn an insulating oxide or halide with moments into a metal.", "r²SCAN can give a metal moments that are too large, or that the real one lacks, and can choose the wrong order."], "caution": "The crystal's structure or ground state is in some doubt; see the notes after the results.", "values": {"filled_shells": {"Bi 6s": {"electrons_per_atom": 1.7, "centre_eV": -8.53, "lower_mark_eV": -10.4, "upper_mark_eV": -0.7}, "Bi 6p": {"electrons_per_atom": 1.2, "centre_eV": -4.35, "lower_mark_eV": -5.5, "upper_mark_eV": -2.2}, "Ti 3d": {"electrons_per_atom": 1.9, "centre_eV": -3.44, "lower_mark_eV": -5.2, "upper_mark_eV": -1.3}, "O 2p": {"electrons_per_atom": 4.9, "centre_eV": -2.99, "lower_mark_eV": -5.7, "upper_mark_eV": -1.1}}, "states_at_the_fermi_level_per_eV_per_atom": 0.38, "mean_states_per_eV_per_atom_in_ranges_from_the_fermi_level": {"−1.5 to 0 eV": 0.44, "−0.3 to 0 eV": 0.3, "0 to 0.3 eV": 0.28, "0 to 1.5 eV": 0.061}, "shares_at_the_fermi_level_percent": {"O 2p": 68, "Bi 6s": 22, "Ti 3d": 5, "Bi 6p": 2, "the rest": 2}, "states_at_the_fermi_level_per_eV_per_atom_of_its_element": {"Bi 6s": 0.32, "Bi 6p": 0.035, "Ti 3d": 0.21, "O 2p": 0.41}}, "structure": {"cell": {"a": 7.759, "b": 10.573, "c": 7.514}, "sites": [["Bi", "4a", 0.0512, 0, 0], ["Bi", "8c", 0.2344, 0.2649, 0.7602], ["Ti", "4a", 0.5126, 0, 0], ["O", "4b", 0, 0.1411, 0.25], ["O", "4b", 0, 0.5575, 0.25], ["O", "4b", 0, 0.8559, 0.25], ["O", "8c", 0.17, 0.3685, 0.0464], ["O", "8c", 0.2055, 0.3813, 0.4634]], "relaxed_in": "r²SCAN", "starting_structure": "a calculated one from the Alexandria database"}, "ground_state": {"method": "r²SCAN", "program": "our DFT code", "energy_above_hull_meV_per_atom": 68, "magnetic_order": "ferromagnetic", "kind_of_order_is_decided_in_this_method": false}, "notes_on_the_results": {"notes": ["Within 1.5 eV of the Fermi level the density of states, per eV and atom and averaged over about 0.1 eV, is highest (0.96) at the lower end of that range. Within 1.5 eV of the Fermi level it is lowest (0.000) at the upper end of that range.", "The remaining notes are on the crystal's structure and ground state.", "The magnetic order is undecided, since the lowest states are too close to rank with confidence.", "The ground state's Fermi level lies about 0.4 eV below a gap of about 2.1 eV, with 2 holes between them for every 22 atoms."]}, "run_times": {"this_property": ["Our DFT code, r²SCAN single point with density of states (22 atoms, 180 k-points, 1,089-point k-mesh for the density of states, spin-polarised): 3.7 min on 16 vCPUs (AMD EPYC)."]}}